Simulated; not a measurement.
{"formula": "CaMg3Pt", "space_group": "P2_1/m", "property": "Bader charges", "method": {"name": "r²SCAN, with Bader's analysis of the density", "program": "our DFT code", "known_error": "In our tests on over 100 crystals, our DFT code's and VASP's mean charges of an element differed by 0.01 e in the median, and by about 0.3 e at most, in perchlorates, where our DFT code's match a calculation with all the electrons."}, "notes": ["Sites are numbered by element in the order of the structure's list, and are given only where an element's atoms differ by 0.05 e or more.", "A Bader charge is not an oxidation state: in a salt it's usually smaller, and in an alloy it also counts how the atoms share the space.", "Our own script averages the atoms' charges, and gives any maximum of the density on a bond between two like atoms of a non-metal or metalloid to those atoms.", "Electrons between the atoms, as in an electride, count as an atom's unless the density has a maximum there.", "The values leave out spin–orbit coupling."], "values": {"mean_charges_e": {"Ca": 1.35, "Mg": 0.7, "Pt": -3.44}, "charges_of_unlike_sites_e": {"Mg1": 0.26, "Mg2": 0.92}, "mean_basin_volumes_Å3": {"Ca": 15.0, "Mg": 17.4, "Pt": 47.8}}, "structure": {"cell": {"a": 5.637, "b": 5.966, "c": 7.27, "beta": 109.82}, "sites": [["Ca", "2e", 0.0938, 0.25, 0.3938], ["Mg", "2e", 0.0333, 0.25, 0.8825], ["Mg", "4f", 0.489, 0.5005, 0.21], ["Pt", "2e", 0.6643, 0.25, 0.5377]], "relaxed_in": "r²SCAN", "starting_structure": "a calculated one from the Alexandria database"}, "ground_state": {"method": "r²SCAN", "program": "our DFT code", "energy_above_hull_meV_per_atom": 70, "magnetic_order": "none"}, "run_times": {"this_property": ["Our DFT code, r²SCAN single point with Bader charges (10 atoms, 392 k-points): 15 s on 16 vCPUs (AMD EPYC)."]}}